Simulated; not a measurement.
{"formula": "HfZnPN", "space_group": "R-3m", "property": "Bader charges", "method": {"name": "r²SCAN, with Bader's analysis of the density", "program": "our DFT code", "known_error": "In our tests on over 100 crystals, our DFT code's and VASP's mean charges of an element differed by 0.01 e in the median, and by about 0.3 e at most, in perchlorates, where our DFT code's match a calculation with all the electrons."}, "notes": ["A Bader charge is not an oxidation state: in a salt it's usually smaller, and in an alloy it also counts how the atoms share the space.", "Our own script averages the atoms' charges, and gives any maximum of the density on a bond between two like atoms of a non-metal or metalloid to those atoms.", "The values leave out spin–orbit coupling."], "caution": "The crystal's structure or ground state is in some doubt; see the notes after the results.", "structure": {"cell": {"a": 3.719, "c": 29.768}, "sites": [["Hf", "6c", 0, 0, 0.1245], ["Zn", "6c", 0, 0, 0.3048], ["P", "6c", 0, 0, 0.3911], ["N", "6c", 0, 0, 0.1953]], "relaxed_in": "r²SCAN", "starting_structure": "a calculated one from the Alexandria database"}, "values": {"mean_charges_e": {"Hf": 2.35, "Zn": 0.64, "P": -1.24, "N": -1.74}, "mean_basin_volumes_Å3": {"Hf": 11.8, "Zn": 12.2, "P": 21.8, "N": 13.7}}, "ground_state": {"method": "r²SCAN", "program": "our DFT code", "energy_above_hull_meV_per_atom": 40, "magnetic_order": "none"}, "notes_on_the_results": {"notes": ["The remaining notes are on the crystal's structure and ground state.", "In r²SCAN, a gap as narrow as this crystal's is often half the real one, or less."]}, "run_times": {"this_property": ["Our DFT code, r²SCAN single point with Bader charges (8 atoms, 432 k-points): 13 s on 4 vCPUs (AMD EPYC)."]}}